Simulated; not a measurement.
{"formula": "K3LaTe2O9", "space_group": "P6_3/mmc", "property": "refractive index and optical absorption", "method": {"name": "r²SCAN by independent particles, moved to HSE06's gap, without excitons, local fields, phonons or spin–orbit coupling", "program": "dft", "known_error": "In our tests on 54 crystals with direct gaps over 1.2 eV, it missed the refractive index measured below the gap by 3% on average, while Abbe numbers were about a quarter too high, and absorption near the edge was often only half the measured."}, "notes": ["If p, d or f levels of Te form a band edge, spin–orbit coupling mixes them, which can brighten a weak or forbidden transition, though not one that parity forbids, and can shrink the spread between polarisations. r²SCAN misplaces the f levels of La, so the transitions from or to them are unreliable.", "The remaining notes are on the crystal's structure and ground state.", "The gap in r²SCAN is typically 20 to 30% too narrow, by our tests."], "values": {"refractive_index_at_long_wavelengths": 1.75, "electronic_permittivity": 3.07, "refractive_index_at_589_nm": 1.78, "refractive_index_at_589_nm_by_polarisation": {"across c": 1.76, "along c": 1.8}, "birefringence_at_long_wavelengths": 0.034, "birefringence_at_589_nm": 0.036, "abbe_number": 45, "onset_of_direct_absorption_at_1_per_μm_eV": 5.72, "onset_above_band_gap_eV": 0.97, "onset_of_direct_absorption_at_10_per_μm_eV": 6.08, "direct_absorption_at_589_nm_per_μm": 0, "efficiency_of_an_ideal_solar_cell_0.5_μm_thick_by_direct_absorption_percent": 0.0}, "structure": {"cell": {"a": 6.075, "c": 15.1}, "sites": [["K", "2b", 0, 0, 0.25], ["K", "4f", "1/3", "2/3", 0.1172], ["La", "2a", 0, 0, 0], ["Te", "4f", "1/3", "2/3", 0.6561], ["O", "6h", 0.5288, 0.0576, 0.25], ["O", "12k", 0.1794, 0.3588, 0.5946]], "relaxed_in": "r²SCAN", "starting_structure": "a measured one from the Crystallography Open Database"}, "ground_state": {"method": "r²SCAN", "program": "dft", "energy_above_hull_meV_per_atom": 0, "magnetic_order": "none"}, "notes_on_the_results": {"notes": ["Every transition is moved up by 1.13 eV, which makes the least direct gap 4.75 eV, as in HSE06. That is also its band gap.", "The transition across r²SCAN's least direct gap, at Γ, is forbidden or nearly so: its Kane energy 2|p|²/m is under 0.01 eV. The first transition at that point whose mean Kane energy is 1 eV or more lies 1.18 eV higher.", "Direct absorption that is under 1 per μm, but can still matter in a thick piece, begins at the least direct gap of 4.75 eV.", "Some polarisation reaches 1 per μm at 5.61 eV, and at 5.92 eV all of them do, a spread of 0.31 eV. By axis, it is first reached at 5.61 eV across c and 5.92 eV along c. In between, the strongest absorption falls back to 0.88 per μm, at 5.84 eV.", "Up to 12 eV, the mean ε₂, smoothed by 0.1 eV, has peaks of 3.7 at 6.5 eV, 4.7 at 9.4 eV and 5.2 at 10.9 eV.", "The onsets share the error of HSE06's gap. In our tests on crystals other than halides to which it gave 4 to 6 eV, HSE06 missed 14 measured band gaps by 0.4 eV on average, nearly always too narrow, and 28 edges of absorption by as much, either way."]}, "run_times": {"this_property": ["HSE06 single point with band energies (30 atoms, 18 k-points, bands at 2 k-points): 40 s on 16 vCPUs (AMD EPYC).", "r²SCAN single point with independent-particle optics (30 atoms, 50 k-points, 247 bands, k·p interpolation between the k-points): 2.0 min on 4 vCPUs (AMD EPYC).", "r²SCAN single point with independent-particle optics (30 atoms, 50 k-points, 1 k-point for the optics, 79 empty bands): 32 s on 4 vCPUs (AMD EPYC).", "Together these used 21 vCPU-minutes."]}}